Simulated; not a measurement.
{"formula": "MgMoF6", "space_group": "R-3", "property": "effective masses", "method": {"name": "r²SCAN+U without spin–orbit coupling or phonons, as the bare bands' conductivity masses, averaged over each edge's carriers at 300 K", "program": "The DFT code and BoltzTraP2 26.3.1"}, "notes": ["A carrier's mass is the harmonic mean over directions.", "The distance to the next band is the least at one k-point, among the states within 0.1 eV of the edge.", "A density-of-states mass is that of one band with both spins which would hold as many carriers.", "The moments are held in their order, which a real crystal may have lost at 300 K. Another order, even of nearly the same energy, can halve or double a heavy mass.", "Values are capped at 50 mₑ. A heavier mass is only rough, and the interpolation's noise can make it far too light.", "These masses can depend strongly on the U, and with the same U two codes differed by a quarter in one of our tests. Real carriers in such a crystal may hop as small polarons, which are left out.", "Coordinates of k are in the reciprocal axes of the conventional cell.", "The remaining notes are on the crystal's structure and ground state.", "The gap in r²SCAN+U may be too narrow, but a U on Mo or W can also open a gap in a crystal that is really a metal.", "r²SCAN+U can choose the wrong magnetic order, or give one to a crystal that really has none."], "caution": "Some of these results are doubtful; see the notes after them.", "values": {"electron_mass_mₑ": 35, "electron_masses_by_direction_mₑ": {"in the ab plane": "over 50", "along c": 20}, "electron_density_of_states_mass_mₑ": 13, "effective_density_of_conduction_states_at_300_K_per_cm3": 1.2e+21, "conduction_bottom_at": "Γ", "distance_to_the_next_conduction_band_of_its_spin_eV": 3.17, "distance_to_the_conduction_bottom_of_the_other_spin_eV": 1.16, "hole_mass_mₑ": 19, "hole_masses_by_direction_mₑ": {"in the ab plane": 24, "along c": 14}, "hole_density_of_states_mass_mₑ": 21, "effective_density_of_valence_states_at_300_K_per_cm3": 2.4e+21, "valence_top_at": "near k = (0.25, 0, 1.38)", "distance_to_the_next_valence_band_of_its_spin_eV": 0.0, "distance_to_the_valence_top_of_the_other_spin_eV": 2.96}, "structure": {"cell": {"a": 5.136, "c": 13.934}, "sites": [["Mg", "3a", 0, 0, 0], ["Mo", "3b", 0, 0, 0.5], ["F", "18f", 0.0039, 0.3882, 0.2507]], "relaxed_in": "r²SCAN+U (U = 2.7 eV on Mo)", "starting_structure": "a calculated one from the Materials Project"}, "ground_state": {"method": "r²SCAN+U", "program": "dft", "energy_above_hull_meV_per_atom": 0, "magnetic_order": "ferromagnetic", "kind_of_order_is_decided_in_this_method": false}, "notes_on_the_results": {"notes": ["Electrons, whose edge lies at Γ: 57 mₑ in the ab plane and 19.5 along c, with a harmonic mean of 34.8. Their density-of-states mass, that of one band with both spins which would hold as many carriers as all their valleys do, is 12.8 mₑ. At the edge's own wavevector, the next band of its spin lies 3.75 eV higher. Among the states within 0.1 eV of the edge, that vertical distance falls to about 3.17 eV. The other spin's edge lies about 1.16 eV higher.", "HSE06 puts the valence top at zone-boundary point k = (0, 0, 1.5), so the holes' masses may differ from these.", "The remaining notes are on the crystal's structure and ground state.", "The magnetic order is undecided, since the lowest states are too close to rank with confidence."], "on_the_method": {"known_error": "We have no test on magnets or on bands as narrow as its electrons' and holes', whose masses depend strongly on the functional and the U, and whose real carriers often hop as small polarons."}}, "run_times": {"this_property": ["r²SCAN+U single point with band energies, 5 runs (8 atoms, 8×8×8 k-mesh, spin-polarised): from 7 s (bands at 1 k-point) to 23 s (bands at 320 k-points) on 16 vCPUs (AMD EPYC), summing to 72 s.", "BoltzTraP2, band interpolation and Boltzmann transport (8 atoms, 3 bands, 251 irreducible k-points): 9 s on 4 vCPUs (Intel Xeon).", "Together these used 20 vCPU-minutes."]}}